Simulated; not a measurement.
{"material": "amorphous SiO₂/largely crystalline HfO₂ with an oxide layer of 75% Li and 25% Pr", "family": "dipole layers between amorphous silica and largely crystalline hafnia", "design": {"dopant": "Pr", "codopant": "Li", "share": 75}, "added_cations_1e14_per_cm2": {"Li": 5.44, "Pr": 1.81}, "method": "Learned potentials made this structure. NEP89 quenched the two films, and PET-MAD relaxed them, and then, with every mass set to 25 u, melted the middle of the stack at 5000 K, held it at 3200 K for 4.5 ps, cooled it to 1400 K in 9 ps and then to 100 K, and relaxed it. r²SCAN in our DFT code at 500 eV (PAW, Γ point, dipole correction) then relaxed it for up to 12 steps, towards 0.12 eV/Å. Atoms tagged 0 stayed where the potentials put them, and those tagged 2 moved as one body. The undoped stacks' and crystalline oxides' values were calculated beforehand in our DFT code, with the same PAW files. A threshold shift is the vacuum step of a blank, which is the same stack with a layer of HfO₂, less this stack's. The learned potential is poor for open 4f shells, so it melted La in place of Pr, and only the DFT relaxation tells the two apart. There Pr is trivalent, with its 4f electrons held in the core, so their levels are left out of the gap.", "check_against_measurements": "This method missed its check: for six elements, differences between mean shifts were 0.32 V off, where 0.25 was allowed and predicting no change gives 0.44. That supports a large change's direction, and not its size. The other quantities are unchecked. No measured shift was compared for Li. No measured shift was compared for Pr.", "limits": "There is no silicon channel, gate metal or fixed charge, and the layer was put at the interface by hand. The potentials have no explicit long-range electrostatics. PET-MAD's energies favour large dipoles more than r²SCAN's do, so it probably exaggerates differences between layers. The slab's free faces can set its gap. The melt's height is fixed by an assumed volume for each oxide, which the added thickness mostly repeats.", "note": "This is one small glass. Its step scatters from glass to glass by 0.6 to 1.2 V, depending on the layer, so only the mean of many is a prediction. A state's shares are as our DFT code divides it among the atoms, and another division would give other shares.", "caution": "Some of these results are doubtful; see the notes after them.", "zero_of_the_shifts": "The blank only adds HfO₂ to HfO₂, which should shift nothing, yet its vacuum step lies 0.26 ± 0.05 V from that of the stack with no layer, for an unknown cause. So the zero of these shifts is unsure by about that much, and those from the blank were mostly more negative than the measured ones.", "threshold_shift_of_all_cells_V": {"mean": -0.906, "standard_error": 0.068, "cells": 128, "mean_from_the_stack_with_no_layer": -0.641}, "r2SCAN": {"vacuum_step_hafnia_less_silica_eV": -1.044, "slab_gap_eV": 4.414, "highest_filled_state_shares": {"O": 0.96, "Si": 0.0, "Hf": 0.04, "Li": 0.0, "Pr": 0.0}, "lowest_empty_state_shares": {"O": 0.43, "Si": 0.01, "Hf": 0.53, "Li": 0.01, "Pr": 0.02}, "threshold_shift_V": -0.637, "largest_force_left_eV_per_angstrom": 0.088, "dopants": {"Li": {"effective_coordination_number": 3.09, "oxygen_bond_angstrom": 2.011, "share_of_its_oxygens_on_Si": 0.72, "share_of_its_oxygens_on_Hf": 0.56}, "Pr": {"effective_coordination_number": 5.22, "oxygen_bond_angstrom": 2.392, "share_of_its_oxygens_on_Si": 0.4, "share_of_its_oxygens_on_Hf": 0.6}}, "Si_O_Si_bridges": 40, "oxygens_on_one_Si": 16, "O_O_bonds": 0}, "structure_from_the_learned_potentials": {"cell_angstrom": [10.5, 10.5, 28.0], "elements": "O O Si O O Si O Si Si O O O Si O O O O O O O O O O Si O O O O O Si Si O Si Si O O O O Si O O O O Si Si O Si Si Si O O Si Si O Si O O O Si O O O Si O Si O O Si O O O Si O O Hf O O O Hf O Hf O O O O O O Hf O O Hf O O O O O Hf O Hf O Hf O Hf O Hf Hf O Hf Hf Hf O Hf O O Hf O O Hf O Hf O Hf O O O O O O O O Hf Hf O Hf O O O O Hf O Hf O O O O Li Li Pr O Li O Li Li O O Pr O Li", "tags": "10111001000001111011110001100110010111100010001010000010110100100001101012122121121112211211112112221122221222212121212211221221111211122221121211111111111111", "positions_angstrom": [[6.944, 8.154, 11.575], [4.267, 9.809, 8.827], [2.772, 2.791, 10.489], [3.35, 1.598, 15.563], [1.894, 2.589, 11.826], [1.011, 0.326, 6.779], [6.202, 9.382, 6.906], [6.182, 9.236, 12.623], [4.406, 6.244, 7.248], [1.91, 1.123, 5.678], [3.037, 5.492, 7.639], [6.726, 3.792, 5.219], [10.164, 8.204, 6.667], [1.04, 6.479, 10.174], [0.405, 8.772, 16.741], [2.169, 8.879, 13.145], [2.499, 5.344, 12.241], [7.624, 4.59, 7.637], [2.422, 9.467, 10.624], [4.645, 9.662, 12.233], [3.653, 2.523, 17.899], [2.902, 1.352, 9.817], [8.337, 10.475, 7.897], [10.288, 6.881, 9.208], [7.386, 8.302, 8.945], [2.06, 3.834, 9.432], [8.993, 9.626, 10.787], [5.408, 3.419, 7.5], [9.9, 5.67, 8.202], [3.227, 8.888, 11.927], [3.908, 6.157, 12.598], [10.489, 1.35, 7.485], [3.357, 1.663, 6.205], [1.008, 5.708, 11.626], [8.288, 2.269, 6.565], [0.07, 4.333, 11.403], [0.307, 3.371, 13.854], [5.883, 2.03, 16.595], [8.093, 8.35, 10.411], [9.252, 4.658, 5.715], [2.946, 2.609, 7.486], [0.332, 9.541, 6.054], [3.756, 7.4, 11.569], [2.288, 4.052, 7.814], [7.985, 3.82, 6.246], [8.599, 2.178, 9.201], [5.64, 3.867, 11.424], [4.647, 9.438, 7.286], [2.834, 10.344, 9.336], [0.233, 6.815, 6.032], [1.908, 10.267, 8.004], [6.268, 4.406, 8.49], [8.918, 1.454, 7.803], [4.84, 5.424, 5.882], [2.88, 2.855, 16.477], [10.433, 8.205, 8.281], [0.219, 6.517, 12.763], [6.571, 4.074, 10.044], [7.622, 9.087, 7.56], [9.059, 7.023, 10.283], [4.16, 0.255, 6.432], [5.475, 5.844, 8.457], [0.358, 2.935, 12.248], [4.175, 7.852, 7.038], [10.364, 5.351, 6.67], [8.543, 8.26, 6.507], [1.026, 4.237, 6.813], [2.793, 5.84, 16.362], [5.246, 5.296, 12.124], [4.233, 2.712, 5.288], [9.885, 1.714, 11.891], [5.255, 3.833, 5.904], [6.485, 2.99, 12.444], [6.579, 0.8, 22.721], [0.163, 5.914, 18.443], [6.582, 4.299, 22.731], [1.328, 0.798, 22.722], [10.309, 4.111, 19.146], [2.623, 9.54, 22.353], [10.452, 0.931, 19.052], [8.836, 7.732, 16.734], [9.349, 2.547, 20.962], [5.709, 9.551, 16.906], [2.511, 10.342, 18.024], [3.556, 9.231, 15.709], [9.02, 7.799, 22.774], [6.627, 6.046, 20.77], [5.88, 2.62, 18.473], [5.206, 4.545, 19.097], [6.624, 9.549, 20.764], [6.69, 6.019, 18.559], [7.517, 3.919, 18.307], [5.833, 7.798, 19.118], [8.509, 9.302, 17.866], [6.628, 2.556, 20.767], [1.296, 2.643, 16.783], [9.893, 5.867, 14.461], [1.376, 6.044, 20.77], [2.626, 2.543, 22.355], [6.58, 7.801, 22.723], [6.752, 9.75, 18.648], [10.037, 5.952, 16.515], [7.875, 9.546, 22.348], [4.096, 9.542, 20.962], [10.462, 0.797, 21.248], [7.876, 2.545, 22.352], [7.581, 1.227, 18.701], [7.876, 6.046, 22.355], [2.624, 6.041, 22.357], [10.461, 7.796, 21.249], [3.769, 7.793, 22.78], [5.19, 7.872, 15.657], [3.774, 4.292, 22.781], [8.826, 1.322, 14.406], [5.21, 7.794, 21.252], [0.301, 7.793, 19.188], [4.098, 6.044, 20.969], [9.067, 2.536, 18.491], [1.327, 7.793, 22.725], [10.465, 4.297, 21.252], [9.18, 2.605, 16.548], [4.144, 0.426, 17.017], [9.02, 0.794, 22.773], [9.347, 9.548, 20.956], [1.858, 6.737, 15.36], [3.768, 0.788, 22.775], [1.378, 2.553, 20.768], [4.184, 6.545, 16.826], [7.098, 0.043, 12.704], [0.693, 0.083, 14.759], [0.082, 1.922, 15.272], [5.215, 4.296, 21.256], [2.046, 5.642, 17.816], [1.738, 8.818, 15.114], [5.161, 0.674, 19.016], [4.1, 2.546, 20.968], [1.374, 9.544, 20.766], [9.024, 4.295, 22.775], [5.21, 0.794, 21.25], [8.599, 6.538, 18.46], [0.764, 9.653, 18.517], [1.331, 4.296, 22.73], [9.268, 7.766, 14.717], [9.348, 6.046, 20.965], [4.267, 3.252, 10.849], [9.544, 0.854, 10.264], [7.42, 1.568, 11.673], [7.234, 2.832, 14.816], [4.315, 6.623, 14.089], [8.934, 3.883, 9.811], [6.874, 7.016, 16.6], [1.92, 2.142, 18.915], [6.8, 6.284, 13.323], [8.171, 5.047, 14.199], [3.129, 4.325, 15.823], [9.367, 9.986, 13.149], [6.271, 8.406, 14.025], [3.552, 5.657, 19.025]]}, "structure_after_r2SCAN": {"cell_angstrom": [10.5, 10.5, 28.0], "elements": "O O Si O O Si O Si Si O O O Si O O O O O O O O O O Si O O O O O Si Si O Si Si O O O O Si O O O O Si Si O Si Si Si O O Si Si O Si O O O Si O O O Si O Si O O Si O O O Si O O Hf O O O Hf O Hf O O O O O O Hf O O Hf O O O O O Hf O Hf O Hf O Hf O Hf Hf O Hf Hf Hf O Hf O O Hf O O Hf O Hf O Hf O O O O O O O O Hf Hf O Hf O O O O Hf O Hf O O O O Li Li Pr O Li O Li Li O O Pr O Li", "tags": "10111001000001111011110001100110010111100010001010000010110100100001101012122121121112211211112112221122221222212121212211221221111211122221121211111111111111", "positions_angstrom": [[6.896, 8.139, 11.547], [4.267, 9.809, 8.827], [2.722, 2.78, 10.484], [3.019, 1.783, 15.339], [1.771, 2.55, 11.766], [1.011, 0.326, 6.779], [6.202, 9.382, 6.906], [6.049, 9.336, 12.431], [4.406, 6.244, 7.248], [1.91, 1.123, 5.678], [3.037, 5.492, 7.639], [6.726, 3.792, 5.219], [10.164, 8.204, 6.667], [1.059, 6.489, 10.128], [0.08, 8.966, 16.502], [2.032, 8.921, 13.021], [2.43, 5.308, 12.193], [7.624, 4.59, 7.637], [2.28, 9.457, 10.518], [4.502, 9.674, 12.028], [3.335, 2.717, 17.679], [2.946, 1.351, 9.818], [8.337, 10.475, 7.897], [10.288, 6.881, 9.208], [7.386, 8.302, 8.945], [2.025, 3.819, 9.415], [9.021, 9.549, 10.779], [5.408, 3.419, 7.5], [9.9, 5.67, 8.202], [3.082, 8.883, 11.809], [3.799, 6.189, 12.499], [10.489, 1.35, 7.485], [3.357, 1.663, 6.205], [0.961, 5.694, 11.558], [8.288, 2.269, 6.565], [0.011, 4.338, 11.256], [0.13, 3.444, 13.711], [5.539, 2.249, 16.369], [8.086, 8.306, 10.405], [9.252, 4.658, 5.715], [2.946, 2.609, 7.486], [0.332, 9.541, 6.054], [3.596, 7.394, 11.441], [2.288, 4.052, 7.814], [7.985, 3.82, 6.246], [8.599, 2.178, 9.201], [5.561, 3.919, 11.405], [4.647, 9.438, 7.286], [2.831, 10.355, 9.316], [0.233, 6.815, 6.032], [1.908, 10.267, 8.004], [6.268, 4.406, 8.49], [8.918, 1.454, 7.803], [4.84, 5.424, 5.882], [2.578, 3.048, 16.254], [10.433, 8.205, 8.281], [0.15, 6.518, 12.655], [6.513, 4.059, 10.041], [7.622, 9.087, 7.56], [9.033, 6.969, 10.26], [4.16, 0.255, 6.432], [5.475, 5.844, 8.457], [0.238, 2.95, 12.137], [4.175, 7.852, 7.038], [10.364, 5.351, 6.67], [8.543, 8.26, 6.507], [1.026, 4.237, 6.813], [2.557, 6.022, 16.184], [5.171, 5.374, 12.049], [4.233, 2.712, 5.288], [9.73, 1.752, 11.81], [5.255, 3.833, 5.904], [6.395, 3.066, 12.446], [6.212, 1.032, 22.466], [-0.089, 6.127, 18.254], [6.215, 4.532, 22.476], [0.961, 1.03, 22.466], [9.97, 4.33, 18.905], [2.256, 9.773, 22.097], [10.109, 1.182, 18.787], [8.582, 7.933, 16.545], [8.982, 2.78, 20.707], [5.455, 9.794, 16.669], [2.143, 10.527, 17.729], [3.318, 9.409, 15.524], [8.654, 8.032, 22.518], [6.26, 6.279, 20.514], [5.513, 2.844, 18.239], [4.869, 4.777, 18.852], [6.257, 9.782, 20.509], [6.373, 6.244, 18.31], [7.156, 4.139, 18.008], [5.499, 8.024, 18.863], [8.238, 9.514, 17.667], [6.261, 2.788, 20.512], [1.0, 2.852, 16.589], [9.687, 6.039, 14.315], [1.009, 6.276, 20.514], [2.259, 2.776, 22.1], [6.213, 8.033, 22.467], [6.457, 9.983, 18.406], [9.803, 6.167, 16.335], [7.508, 9.779, 22.092], [3.729, 9.775, 20.707], [10.095, 1.03, 20.992], [7.509, 2.778, 22.096], [7.238, 1.445, 18.466], [7.509, 6.279, 22.099], [2.258, 6.274, 22.102], [10.094, 8.029, 20.993], [3.402, 8.026, 22.524], [4.953, 8.072, 15.469], [3.407, 4.524, 22.526], [8.556, 1.422, 14.308], [4.843, 8.026, 20.996], [-0.049, 8.024, 18.935], [3.731, 6.276, 20.713], [8.704, 2.781, 18.27], [0.96, 8.026, 22.469], [10.098, 4.529, 20.997], [8.912, 2.825, 16.348], [3.836, 0.619, 16.788], [8.653, 1.026, 22.518], [8.98, 9.78, 20.701], [1.634, 6.928, 15.197], [3.401, 1.021, 22.52], [1.011, 2.786, 20.513], [3.951, 6.718, 16.667], [6.942, 0.146, 12.359], [0.471, 0.226, 14.529], [-0.183, 2.03, 15.102], [4.848, 4.528, 21.0], [1.787, 5.83, 17.626], [1.51, 8.989, 14.952], [4.82, 0.875, 18.767], [3.734, 2.779, 20.713], [1.007, 9.777, 20.51], [8.657, 4.527, 22.52], [4.843, 1.026, 20.994], [8.296, 6.72, 18.224], [0.394, 9.888, 18.273], [0.964, 4.529, 22.475], [9.03, 7.93, 14.486], [8.981, 6.279, 20.71], [4.183, 3.292, 10.879], [9.511, 0.782, 10.231], [7.482, 1.778, 11.596], [7.034, 3.056, 14.741], [4.18, 6.744, 13.962], [9.078, 3.922, 9.692], [6.613, 7.235, 16.384], [1.48, 2.432, 18.615], [6.707, 6.508, 13.117], [7.976, 5.216, 14.043], [2.858, 4.516, 15.611], [9.111, 10.056, 13.092], [6.103, 8.635, 13.899], [3.346, 5.991, 18.721]]}, "notes_on_the_results": {"known_limit": "Where our DFT code holds a lanthanide's 4f shell in the core, it uses pslibrary's PAW files with an added f projector. That projector was set by agreement with VASP, so a repeat in VASP isn't wholly independent. "}, "run_times": ["melt and quench of 2 cells with the learned potential PET-MAD, 64 runs (158 atoms): 2,025 to 6,160 s each on 4 vCPUs (AMD EPYC, Intel Xeon).", "r²SCAN relaxation in our DFT code, 128 runs (158 atoms): 114 to 981 s each on 16 vCPUs (AMD EPYC, Intel Xeon).", "HSE06 single point in our DFT code, 4 runs (158 atoms): 711 to 928 s each on 16 vCPUs (Intel Xeon)."]}